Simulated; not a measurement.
{"film": "fluorosilicate glass (SiOF) with 7% F", "gas": "Kr", "method": "Plane-wave PAW DFT in VASP 6.6.1, at Γ, in fixed periodic cells with one neutral molecule or atom of the gas. The learned potential PET-MAD-S 1.6, with D3, proposed the sites and paths, and chose the optimiser's steps. Any structure here was then relaxed on r²SCAN+rVV10's own forces, with a cutoff of 400 eV and VASP's standard PAW datasets for most non-metals. Those settings also gave the vibrations, and leave multiple bonds such as N₂'s about 1% too long. Energies are single points at those structures, with more accurate datasets and a cutoff of 600 eV, in r²SCAN+rVV10, rev-vdW-DF2, PBE0-D3(BJ) and r²SCAN. The last lacks long-range dispersion, and any of them may prefer another site or path than the first's. Spin is assumed to be absent. Energies have no zero-point or thermal term, unless they say so.", "cells": "The film is modelled by 5 periodic cells, with no surface, which were chosen from 12 for a low energy and a wide gap. Each was built from chosen groups, with no dangling bond, by Wooten, Winer and Weaire's bond switching on our own rough springs, at a chosen 2.1 g/cm³, so its chemistry is assumed, and a deposited film has more defects. The learned potential PET-MAD-S 1.6 then relaxed each, with or without a brief anneal, and kept whichever of 50 or more local disturbances lowered it, and r²SCAN+rVV10 relaxed it to zero stress. This case tried 5 of them, with their atoms relaxed again in VASP.", "check_against_measurements": "This case has no verdict of its own. r²SCAN+rVV10's medians, with zero-point energy, were compared with measurements by marks that were set beforehand. Plain, melt-quenched amorphous SiO₂ passes, against silica glass. For He, Ne, H₂, O₂, Ar and N₂ the barriers to diffusion are off by 0.11 eV (14%) on average, and the permeabilities, at 200 to 1,000 °C, by a factor of 5. With Kr too, the permeabilities' activation energies are off by 0.16 eV (19%). Ar's barriers are too high, and O₂'s and N₂'s too low. SiO₂ of ordinary density that was built by bond switching is too open: its permeabilities are about 30 times too high, and their activation energies just miss their mark of 25%. A looser set of four barriers to diffusion, whose real films may differ from these cells, is off by 44%, and misses its mark of 35%. He's in amorphous ZrSiO₄ is within 1%, and water's is too low by under 10% in SiO₂ and by about a quarter in porous SiCOH, but H₂'s in hydrogenated carbon is six times too high. Against membranes that probably have pores or defects, with no mark, the activation energies of He and H₂ in SiC:H are six to eight times too high, and in the most methylated SiCOH, He's is about 20% too high and CO₂'s a third of the measured one. So a deposited film may pass a gas far more easily than these cells do.", "known_errors": "These are of the barrier to permeation in r²SCAN+rVV10, with percentages of the values' mean size. A case's cells scatter by 0.42 eV (37%) on average, as a standard deviation, so a median of five is itself rough. In cells of 22 films, nearly all of light elements, eight k-points or single points in a second code (our DFT code) each moved it by under 0.01 eV (under 1%) on average. Relaxing at the final settings moved it by 0.02 eV (1%), mostly through one cell that fell by a fifth. In the learned potential, eight copies of the cell with one molecule lowered it by 0.04 eV (3%) on average, and by up to 0.12 eV, in the 20 that converged. A harder search from another seed gave the same value, to 0.03 eV, in 24 of 28 cells, a lower one in two, a higher one in one, and no path in one. ", "film_alone": {"atoms_in_a_cell": {"Si": 36, "F": 8, "O": 68}, "density_g_per_cm3": 2.19, "median_gap_at_Γ_eV": {"r²SCAN+rVV10": 6.45, "rev-vdW-DF2": 5.65, "PBE0-D3(BJ)": 8.45, "r²SCAN": 6.57}}, "definitions": "A cell's path is the lowest that was found on which the gas can go on without end, in any one direction, through the periodic film. A window is a narrow place between two voids, and a top is a maximum of the energy along a path. The barrier to permeation is the highest top's energy minus the free gas's, and is negative where the whole path lies below that. The barrier to diffusion is that top's energy minus the cell's lowest site's, for a gas that has come to equilibrium among the sites. The gas has to stay whole, with no new covalent bond, though it may bind to a metal's ion, and H₂O, NH₃, HF and H₂ to any cation. Nothing here includes pinholes, cracks, grain boundaries, pores wider than a cell or transport after a reaction, any of which can carry far more in a real film. The potential searched the windows, dropping any hop in which the gas reacts, and it alone shows that a path joins up. DFT converged those of its tops that could be the highest, and their rivals, and then relaxed to both sides of the highest. A ring is a loop of the film's bonds at that top. The gas is followed in straight lines from the top to the minima on both sides, and may cross the smallest ring well before or after the top, which counts only if that ring is still whole. A larger ring is also named if one was found around the gas at the top. A top's lowest vibration is taken for the one along the path, and is left out. The gas's vibrations are harmonic, with the film held. One whose force constant is negative or under 0.05 eV/Å² is listed as soft, and is raised to that wherever it's used. The film's strain energy is that of its atoms as they stand, with the gas taken away, minus the relaxed film's. Two of the film's atoms count as bonded up to 0.33 Å beyond their covalent radii's sum, but not a metal to a metal, Si or Ge, nor two cations that only share an edge. A bond is listed as broken or made only if their distance also changes by more than 0.5 Å.", "cells_with_a_value": 5, "median_barrier_to_permeation_eV": {"r²SCAN+rVV10": 0.92, "rev-vdW-DF2": 1.01, "PBE0-D3(BJ)": 1.02, "r²SCAN": 1.22}, "methods_with_dispersion_agree_on_that": {"on_the_sign": true, "spread_eV": 0.1, "as_a_percent_of_r²SCAN+rVV10's": 11}, "median_barrier_to_diffusion_eV": {"r²SCAN+rVV10": 1.2, "rev-vdW-DF2": 1.25, "PBE0-D3(BJ)": 1.26, "r²SCAN": 1.23}, "r²SCAN+rVV10's_medians_with_the_gas's_zero-point_energy_eV": {"permeation": 0.93, "diffusion": 1.21}, "rough_permeability": {"about": "By transition-state theory at each cell's highest top alone: (kT/h) × (q_top/q_gas) × exp(−E/kT) × L²/(3V) ÷ RT. E is the barrier to permeation with no zero-point energy, L the path's repeat and V the cell's volume. q_top is the partition function of the gas's vibrations there, less the lowest, and q_gas the free ideal gas's in a unit volume, both from the bottoms of their wells. Every method takes r²SCAN+rVV10's vibrations. For a dilute gas, the flux through a film is this times the difference in pressure, divided by the thickness. It leaves out other paths and tops, tunnelling, the film's own motion and any change in the film on heating. It's therefore uncertain by a power of ten at best, and by many where the barrier is high, the film is cold or the cells differ. At 25 °C the median cell's lowest site would be half full at about 1e5 Pa, above which the gas isn't dilute and this may not hold.", "median_log10_of_mol_per_m_s_Pa": {"25 °C": {"r²SCAN+rVV10": -30.1, "rev-vdW-DF2": -31.6, "PBE0-D3(BJ)": -31.8, "r²SCAN": -35.1}, "200 °C": {"r²SCAN+rVV10": -24.2, "rev-vdW-DF2": -25.2, "PBE0-D3(BJ)": -25.3, "r²SCAN": -27.4}, "400 °C": {"r²SCAN+rVV10": -21.2, "rev-vdW-DF2": -21.9, "PBE0-D3(BJ)": -22.0, "r²SCAN": -23.4}, "900 °C": {"r²SCAN+rVV10": -18.2, "rev-vdW-DF2": -18.6, "PBE0-D3(BJ)": -18.6, "r²SCAN": -19.4}}, "r²SCAN+rVV10's_in_each_cell": {"25 °C": [-35.5, -30.1, -37.3, -26.6, -22.5], "200 °C": [-27.7, -24.2, -28.8, -22.0, -19.4], "400 °C": [-23.8, -21.2, -24.5, -19.7, -17.7], "900 °C": [-19.7, -18.2, -20.1, -17.3, -16.0]}}, "by_cell": {"cell 1": {"search": "The potential tried 74 windows and relaxed 20 hops among 16 sites, in 16,024 force calls. The path repeats after 11.6 Å. DFT was run at 1 of its 3 tops, and at 3 of rival paths.", "highest_top": {"energy_above_the_free_gas_eV": {"r²SCAN+rVV10": 1.23, "rev-vdW-DF2": 1.26, "PBE0-D3(BJ)": 1.31, "r²SCAN": 1.5}, "r²SCAN+rVV10": {"it_is": "a converged saddle", "zero-point_energy_above_the_free_gas's_eV": 0.02, "gas's_wavenumbers_per_cm": [120, 170], "nearest_contacts_Å": "Kr···O 2.79, Kr···O 2.89, Kr···O 2.90, Kr···O 2.94, Kr···O 2.95, Kr···O 3.01", "gas's_Bader_charge": 0.02, "from_its_centre_to_the_untouched_film's_nearest_atom_Å": 2.02, "film's_largest_move_Å": "O 0.79", "film's_strain_energy_eV": 0.61, "film's_bonds_changed": "none", "film's_atoms_within_4_Å_of_that_centre": "O -0.05 1.40 2.41; O 1.79 -1.94 -1.17; O 0.21 -0.51 -2.85; O -1.38 1.60 -2.05; O 1.33 -0.89 2.48; O -1.12 2.78 0.30; Si 0.59 -1.98 -2.27; O -0.72 -2.59 -1.60; Si 0.13 -0.04 3.12; O -1.41 -2.72 1.01; O -1.23 -0.90 2.95; Si -1.05 0.46 -3.15; Si -0.89 2.67 1.89; Si -2.06 2.62 -1.01; Si -2.24 -1.85 2.11; O -3.35 -1.00 1.29; Si -1.50 -3.41 -0.46; Si 2.58 -3.00 -0.24"}}, "barrier_to_diffusion_eV": {"r²SCAN+rVV10": 1.55, "rev-vdW-DF2": 1.54, "PBE0-D3(BJ)": 1.59, "r²SCAN": 1.57}, "the_step_across_that_top_in_r²SCAN+rVV10": {"gas's_move_Å": 5.3, "film's_largest_move_Å": 0.4, "smallest_ring_found_that_the_gas_passes_through": "Si₇O₇", "top_above_the_minima_on_its_two_sides,_at_the_relaxations'_settings_eV": [0.4, 1.53]}}, "cell 2": {"search": "The potential tried 71 windows and relaxed 5 hops among 14 sites, in 7,371 force calls. The path repeats after 11.8 Å. DFT was run at 2 of its 2 tops, and at 0 of rival paths.", "highest_top": {"energy_above_the_free_gas_eV": {"r²SCAN+rVV10": 0.92, "rev-vdW-DF2": 1.01, "PBE0-D3(BJ)": 1.02, "r²SCAN": 1.22}, "r²SCAN+rVV10": {"it_is": "a converged saddle", "zero-point_energy_above_the_free_gas's_eV": 0.01, "gas's_wavenumbers_per_cm": [80, 150], "nearest_contacts_Å": "Kr···O 2.88, Kr···O 2.93, Kr···O 2.93, Kr···O 2.96, Kr···F 2.97, Kr···Si 3.10", "gas's_Bader_charge": 0.02, "from_its_centre_to_the_untouched_film's_nearest_atom_Å": 2.11, "film's_largest_move_Å": "O 0.95", "film's_strain_energy_eV": 0.66, "film's_bonds_changed": "none", "film's_atoms_within_4_Å_of_that_centre": "O 1.32 -1.77 -1.86; O -1.56 2.38 -0.69; O -2.20 1.14 1.57; O -0.80 -0.75 2.75; F 2.66 -1.30 0.29; Si 2.62 -1.05 -1.27; O 2.65 0.52 -1.62; Si -2.28 -0.21 2.41; Si -2.76 1.90 0.27; Si 0.27 -1.81 -3.08; O -0.06 -0.34 -3.65; O 2.13 1.16 2.80; O -3.06 -1.36 1.58; O -1.13 -2.47 -2.60; O 3.19 1.95 0.48; Si -0.91 3.17 -1.90; O -3.67 0.87 -0.62; O -0.61 2.17 -3.14; O -2.55 0.36 -2.99"}}, "barrier_to_diffusion_eV": {"r²SCAN+rVV10": 1.2, "rev-vdW-DF2": 1.25, "PBE0-D3(BJ)": 1.26, "r²SCAN": 1.23}, "the_step_across_that_top_in_r²SCAN+rVV10": {"gas's_move_Å": 8.8, "film's_largest_move_Å": 0.8, "smallest_ring_found_that_the_gas_passes_through": "Si₉O₉", "larger_ring_found_around_the_gas_at_the_top": "Si₁₁O₁₁", "top_above_the_minima_on_its_two_sides,_at_the_relaxations'_settings_eV": [1.23, 1.05]}}, "cell 3": {"search": "The potential tried 72 windows and relaxed 26 hops among 19 sites, in 14,425 force calls. The path repeats after 11.6 Å. DFT was run at 2 of its 5 tops, and at 1 of rival paths.", "highest_top": {"energy_above_the_free_gas_eV": {"r²SCAN+rVV10": 1.34, "rev-vdW-DF2": 1.42, "PBE0-D3(BJ)": 1.41, "r²SCAN": 1.62}, "r²SCAN+rVV10": {"it_is": "a converged saddle", "zero-point_energy_above_the_free_gas's_eV": 0.02, "gas's_wavenumbers_per_cm": [100, 170], "nearest_contacts_Å": "Kr···F 2.71, Kr···O 2.81, Kr···O 2.82, Kr···O 2.89, Kr···O 3.08, Kr···F 3.10", "gas's_Bader_charge": 0.03, "from_its_centre_to_the_untouched_film's_nearest_atom_Å": 1.65, "film's_largest_move_Å": "F 1.09", "film's_strain_energy_eV": 0.75, "film's_bonds_changed": "none", "film's_atoms_within_4_Å_of_that_centre": "F -1.87 -1.43 -1.34; O -2.43 1.20 -0.75; O 1.91 0.24 2.06; O 2.47 -1.51 0.00; O 0.40 1.59 -2.62; F -1.01 -1.27 2.65; O 0.22 2.31 2.07; O 2.26 2.04 -0.72; Si -2.95 -0.27 -1.18; Si 3.01 -0.55 1.19; O 0.52 -3.24 -0.65; Si 1.15 1.33 2.95; Si 1.32 2.67 -1.86; Si 2.10 -2.91 -0.73; O -2.42 2.55 1.49; O 0.28 3.72 -1.20; Si -3.17 2.40 0.06"}}, "barrier_to_diffusion_eV": {"r²SCAN+rVV10": 1.62, "rev-vdW-DF2": 1.67, "PBE0-D3(BJ)": 1.67, "r²SCAN": 1.67}, "the_step_across_that_top_in_r²SCAN+rVV10": {"gas's_move_Å": 2.8, "film's_largest_move_Å": 1.5, "smallest_ring_found_that_the_gas_passes_through": "Si₉O₉", "larger_ring_found_around_the_gas_at_the_top": "Si₁₀O₁₀", "top_above_the_minima_on_its_two_sides,_at_the_relaxations'_settings_eV": [0.15, 0.38]}}, "cell 4": {"search": "The potential tried 71 windows and relaxed 6 hops among 16 sites, in 6,071 force calls. The path repeats after 11.8 Å. DFT was run at 2 of its 3 tops, and at 0 of rival paths.", "highest_top": {"energy_above_the_free_gas_eV": {"r²SCAN+rVV10": 0.71, "rev-vdW-DF2": 0.79, "PBE0-D3(BJ)": 0.79, "r²SCAN": 0.99}, "r²SCAN+rVV10": {"it_is": "a converged saddle", "zero-point_energy_above_the_free_gas's_eV": 0.01, "gas's_wavenumbers_per_cm": [80, 160], "nearest_contacts_Å": "Kr···O 2.83, Kr···O 2.87, Kr···O 2.96, Kr···O 3.06, Kr···O 3.17, Kr···Si 3.22", "gas's_Bader_charge": 0.02, "from_its_centre_to_the_untouched_film's_nearest_atom_Å": 2.41, "film's_largest_move_Å": "O 0.56", "film's_strain_energy_eV": 0.47, "film's_bonds_changed": "none", "film's_atoms_within_4_Å_of_that_centre": "O -0.01 0.46 2.79; O -0.01 -1.17 -2.62; O -0.24 2.63 1.35; O 1.73 -2.35 -0.94; O -0.87 1.36 -2.72; Si 0.44 -2.55 -1.90; Si -0.88 1.79 2.56; Si -1.13 -0.16 -3.19; O -0.76 -3.16 -1.05; O 0.95 -1.98 2.74; O 0.01 3.32 -1.21; O -2.40 1.42 2.21; O -2.83 -2.28 0.36; Si 0.83 -0.62 3.60; O -2.56 -0.66 -2.65; Si -0.40 3.81 0.28; Si -1.73 -3.44 0.20; O -0.87 -3.49 1.55"}}, "barrier_to_diffusion_eV": {"r²SCAN+rVV10": 1.02, "rev-vdW-DF2": 1.07, "PBE0-D3(BJ)": 1.08, "r²SCAN": 1.08}, "the_step_across_that_top_in_r²SCAN+rVV10": {"gas's_move_Å": 4.6, "film's_largest_move_Å": 0.4, "smallest_ring_found_that_the_gas_passes_through": "Si₈O₈", "top_above_the_minima_on_its_two_sides,_at_the_relaxations'_settings_eV": [0.18, 1.0]}}, "cell 5": {"search": "The potential tried 71 windows and relaxed 18 hops among 19 sites, in 12,975 force calls. The path repeats after 17.0 Å. DFT was run at 2 of its 6 tops, and at 2 of rival paths.", "highest_top": {"energy_above_the_free_gas_eV": {"r²SCAN+rVV10": 0.49, "rev-vdW-DF2": 0.64, "PBE0-D3(BJ)": 0.5, "r²SCAN": 0.74}, "r²SCAN+rVV10": {"it_is": "a converged saddle", "zero-point_energy_above_the_free_gas's_eV": 0.01, "gas's_wavenumbers_per_cm": [100, 130], "nearest_contacts_Å": "Kr···F 2.87, Kr···O 2.92, Kr···O 3.00, Kr···O 3.01, Kr···O 3.05, Kr···O 3.27", "gas's_Bader_charge": 0.02, "from_its_centre_to_the_untouched_film's_nearest_atom_Å": 2.34, "film's_largest_move_Å": "O 0.72", "film's_strain_energy_eV": 0.34, "film's_bonds_changed": "none", "film's_atoms_within_4_Å_of_that_centre": "F 2.19 -1.85 -0.22; O 1.87 1.55 -1.62; O -2.85 0.96 -0.09; O -2.23 -0.83 1.84; O 0.27 -1.22 2.78; O 0.67 -0.24 -3.20; Si 0.94 1.33 -2.88; Si -2.92 0.58 1.48; O -0.51 2.00 -2.61; Si -1.27 -1.71 2.79; O -2.20 1.75 2.32; O 3.73 0.27 -0.31; Si 3.26 1.72 -0.86; Si 3.52 -1.25 -0.81; Si 1.84 -1.51 3.09; O 2.82 -0.27 2.71; F -3.22 -2.05 -1.17"}}, "barrier_to_diffusion_eV": {"r²SCAN+rVV10": 0.76, "rev-vdW-DF2": 0.91, "PBE0-D3(BJ)": 0.8, "r²SCAN": 0.83}, "the_step_across_that_top_in_r²SCAN+rVV10": {"gas's_move_Å": 5.4, "film's_largest_move_Å": 0.8, "smallest_ring_found_that_the_gas_passes_through": "Si₁₀O₁₀", "top_above_the_minima_on_its_two_sides,_at_the_relaxations'_settings_eV": [0.32, 0.34]}}}, "run_times": ["r²SCAN+rVV10 relaxation and vibrations of the free gas, in VASP (1 atoms): 47 s on 16 vCPUs (AMD EPYC).", "single points in r²SCAN+rVV10, then rev-vdW-DF2, then r²SCAN, then PBE0-D3(BJ), in VASP, 16 runs (1 to 113 atoms): 177 to 2,675 s each on 16 vCPUs (AMD EPYC, Intel Xeon).", "r²SCAN+rVV10 relaxation of the film alone, in VASP, 10 runs (112 atoms): 262 to 3,650 s each on 16 vCPUs (AMD EPYC).", "the search for sites and paths with the learned potential PET-MAD-S 1.6, 5 runs (113 atoms): 1,279 to 4,775 s each on 16 vCPUs (AMD EPYC).", "r²SCAN+rVV10 relaxation of the gas at a site, in VASP, 15 runs (113 atoms): 150 to 769 s each on 16 vCPUs (AMD EPYC, Intel Xeon).", "r²SCAN+rVV10 search for the saddle at a top, in VASP, 15 runs (113 atoms): 345 to 802 s each on 16 vCPUs (AMD EPYC, Intel Xeon).", "r²SCAN+rVV10 relaxations from both sides of the highest top, in VASP, 5 runs (113 atoms): 1,063 to 2,290 s each on 16 vCPUs (AMD EPYC, Intel Xeon).", "single points in r²SCAN+rVV10, in VASP, 10 runs (112 atoms): 230 to 453 s each on 16 vCPUs (AMD EPYC, Intel Xeon).", "r²SCAN+rVV10 vibrations of the gas in the held film, in VASP, 10 runs (113 atoms): 395 to 911 s each on 16 vCPUs (AMD EPYC, Intel Xeon)."]}